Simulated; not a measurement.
{"formula": "Fe11Ga13O32", "space_group": "P-1", "property": "orbital make-up of the electronic states", "method": {"name": "r²SCAN+U (U = 2.5 eV on Fe), with Löwdin's projections of the states", "program": "our DFT code", "known_error": "In our tests on eleven compounds of Cr to Ni, VASP's U, which acts on other orbitals than our DFT code's, gave the d states 1 to 9 points more of the valence edge, in one made the lowest empty state another band's, and moved the d states' centre up by up to 0.4 eV and the anion's p down by up to 0.6 in the five where those were compared, while another choice of orbitals often changes a share by 10 to 60% of itself."}, "notes": ["Our DFT code projects the states on free atoms' orbitals, made orthogonal by Löwdin's method, and our own script averages over energy, so counts and shares are approximate.", "A shell's centre is the mean energy of the middle 80% of its filled states, over all its element's atoms, and its marks are the means around their 10% and 90% points. Its count includes its share of the bonds, so a formally empty shell has one too.", "What a shell has below the lowest energy that is counted, as in the 2s bands of N, O and F, is left out, so its count can be short.", "Energies are from the valence-band top, and states are counted down to −12 eV, or −17 for Ga 4s. A shell may have gaps between its marks, so its centre is a mean and needn't be a level. Weight in a distant band can pull a mark far out, and the centre too.", "The U lowers the filled states of the shell that it acts on and raises the empty ones, so these figures depend on its size.", "The shares of the highest filled and the lowest empty state are means over any states that are degenerate with them. Those within 0.3 eV can differ, since a flatter band nearby can outweigh that state.", "The rest of the states lies in shells that aren't named, such as most elements' outer s, or in no orbital, as between the atoms. Most metals' empty p shells aren't projected on, so their neighbours' counts and shares take in part of that weight.", "The remaining notes are on the crystal's structure and ground state.", "In our tests on oxides, the gap in r²SCAN with a U missed measured ones by 0.5 eV on average, and was about as often too wide as too narrow.", "r²SCAN+U can choose the wrong magnetic order, or give one to a crystal that really has none.", "With a U, an order of the d orbitals can distort a crystal far more than it really does."], "caution": "The crystal's structure or ground state is in some doubt; see the notes after the results.", "values": {"filled_shells": {"Fe 3d": {"electrons_per_atom": 6.0, "centre_eV": -4.45, "lower_mark_eV": -8.1, "upper_mark_eV": -0.6}, "Ga 4s": {"electrons_per_atom": 0.5, "centre_eV": -7.79, "lower_mark_eV": -9.1, "upper_mark_eV": -5.1}, "Ga 4p": {"electrons_per_atom": 0.7, "centre_eV": -5.77, "lower_mark_eV": -7.7, "upper_mark_eV": -3.6}, "O 2p": {"electrons_per_atom": 5.1, "centre_eV": -4.64, "lower_mark_eV": -7.4, "upper_mark_eV": -2.4}}, "shares_within_0.3_eV_of_the_valence_band_top_percent": {"Fe 3d": 91, "O 2p": 7, "Ga 4s": 1, "the rest": 1}, "shares_within_0.3_eV_of_the_conduction_band_bottom_percent": {"Fe 3d": 92, "O 2p": 6, "Ga 4s": 1, "Ga 4p": 1, "the rest": 1}, "shares_of_the_highest_filled_state_percent": {"Fe 3d": 89, "O 2p": 9, "the rest": 1}, "shares_of_the_lowest_empty_state_percent": {"Fe 3d": 89, "O 2p": 7, "Ga 4s": 2, "Ga 4p": 1, "the rest": 1}, "other_spins_edge_below_the_valence_band_top_eV": 0.06, "other_spins_edge_above_the_conduction_band_bottom_eV": 0.01, "top_and_bottom_have_opposite_spins": true}, "structure": {"cell": {"a": 5.838, "b": 5.885, "c": 19.864, "alpha": 82.14, "beta": 81.63, "gamma": 60.85}, "sites": [["Fe", "1a", 0, 0, 0], ["Fe", "2i", 0.1264, 0.1212, 0.1234], ["Fe", "2i", 0.1265, 0.6253, 0.6255], ["Fe", "2i", 0.3752, 0.8766, 0.8755], ["Fe", "2i", 0.3772, 0.8766, 0.3738], ["Fe", "2i", 0.3807, 0.3736, 0.3742], ["Ga", "1h", 0.5, 0.5, 0.5], ["Ga", "2i", 0.0922, 0.0954, 0.7231], ["Ga", "2i", 0.1274, 0.6223, 0.1241], ["Ga", "2i", 0.1481, 0.1625, 0.5282], ["Ga", "2i", 0.2514, 0.2519, 0.2489], ["Ga", "2i", 0.3363, 0.3557, 0.9708], ["Ga", "2i", 0.4061, 0.3998, 0.7806], ["O", "2i", 0.0442, 0.5605, 0.813], ["O", "2i", 0.0488, 0.0801, 0.818], ["O", "2i", 0.0602, 0.0837, 0.3089], ["O", "2i", 0.0639, 0.5513, 0.3109], ["O", "2i", 0.1675, 0.1976, 0.9374], ["O", "2i", 0.1797, 0.1894, 0.4337], ["O", "2i", 0.1827, 0.7021, 0.9397], ["O", "2i", 0.209, 0.6702, 0.4401], ["O", "2i", 0.3013, 0.3253, 0.066], ["O", "2i", 0.3061, 0.8029, 0.0619], ["O", "2i", 0.309, 0.8063, 0.5607], ["O", "2i", 0.3107, 0.3309, 0.5605], ["O", "2i", 0.4166, 0.4447, 0.1874], ["O", "2i", 0.4263, 0.4374, 0.686], ["O", "2i", 0.4282, 0.9543, 0.1909], ["O", "2i", 0.4505, 0.9188, 0.6928]], "relaxed_in": "r²SCAN+U (U = 2.5 eV on Fe)", "starting_structure": "a calculated one from the Materials Project"}, "ground_state": {"method": "r²SCAN+U", "program": "our DFT code", "energy_above_hull_meV_per_atom": 16, "magnetic_order": "ferrimagnetic", "kind_of_order_is_decided_in_this_method": false}, "notes_on_the_results": {"notes": ["The remaining notes are on the crystal's structure and ground state.", "The crystal's relaxation began in space group C2/m with 56 atoms in the primitive cell, and didn't keep that symmetry.", "The magnetic order is undecided, since the lowest states are too close to rank with confidence.", "The gap depends on the order: in r²SCAN+U and on the same k-points, another state, with a net moment of 47.0 μB per formula unit, has a gap that is 0.07 eV narrower.", "The electrons with a U may settle in several states, and this is the lowest that a search found in this cell."]}, "run_times": {"this_property": ["Our DFT code, r²SCAN+U single point with density of states (56 atoms, 108 k-points, 363-point k-mesh for the density of states, spin-polarised): 36 min on 32 vCPUs (Intel Xeon)."]}}